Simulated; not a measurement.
{"formula": "Li3Mn2TaS6", "space_group": "C2/m", "property": "orbital make-up of the electronic states", "method": {"name": "r²SCAN, with Löwdin's projections of the states", "program": "our DFT code", "known_error": "In our tests on 61 crystals, our DFT code and VASP agreed within 0.05 eV on a centre and 1 point on a share nine times in ten, but another choice of orbitals often changes a share by 10 to 60% of itself, and typically moves a centre by 0.1 eV, or by 0.3 for an early metal's d and 0.7 for a metal's p."}, "notes": ["Our DFT code projects the states on free atoms' orbitals, made orthogonal by Löwdin's method, and our own script averages over energy, so counts and shares are approximate.", "A shell's centre is the mean energy of the middle 80% of its filled states, over all its element's atoms, and its marks are the means around their 10% and 90% points. Its count includes its share of the bonds, so a formally empty shell has one too.", "Energies are from the valence-band top, and states are counted down to −12 eV, or −17 for Ta 5d and S 3p. A shell may have gaps between its marks, so its centre is a mean and needn't be a level. Weight in a distant band can pull a mark far out, and the centre too.", "The shares of the highest filled and the lowest empty state are means over any states that are degenerate with them. Those within 0.3 eV can differ, since a flatter band nearby can outweigh that state.", "The rest of the states lies in shells that aren't named, such as most elements' outer s, or in no orbital, as between the atoms. Most metals' empty p shells aren't projected on, so their neighbours' counts and shares take in part of that weight.", "These states are calculated without spin–orbit coupling, which would split Ta 5d.", "The remaining notes are on the crystal's structure and ground state.", "r²SCAN can choose the wrong magnetic order, or give one to a crystal that really has none."], "caution": "The crystal's structure or ground state is in some doubt; see the notes after the results.", "values": {"filled_shells": {"Mn 3d": {"electrons_per_atom": 5.3, "centre_eV": -2.89, "lower_mark_eV": -4.5, "upper_mark_eV": -0.8}, "Ta 5d": {"electrons_per_atom": 3.4, "centre_eV": null, "lower_mark_eV": null, "upper_mark_eV": -2.1}, "S 3p": {"electrons_per_atom": 5.0, "centre_eV": -3.34, "lower_mark_eV": -5.2, "upper_mark_eV": -1.2}}, "shares_within_0.3_eV_of_the_valence_band_top_percent": {"S 3p": 60, "Mn 3d": 31, "Ta 5d": 5, "the rest": 4}, "shares_within_0.3_eV_of_the_conduction_band_bottom_percent": {"Ta 5d": 68, "S 3p": 15, "Mn 3d": 5, "the rest": 12}, "shares_of_the_highest_filled_state_percent": {"S 3p": 67, "Mn 3d": 28, "Ta 5d": 3, "the rest": 2}, "shares_of_the_lowest_empty_state_percent": {"Ta 5d": 71, "S 3p": 10, "Mn 3d": 5, "the rest": 13}}, "structure": {"cell": {"a": 6.282, "b": 10.882, "c": 6.369, "beta": 109.25}, "sites": [["Li", "2a", 0, 0, 0], ["Li", "4g", 0, 0.3361, 0], ["Mn", "4h", 0, 0.1673, 0.5], ["Ta", "2d", 0, 0.5, 0.5], ["S", "4i", 0.2571, 0, 0.7338], ["S", "8j", 0.2388, 0.3397, 0.7371]], "relaxed_in": "r²SCAN", "starting_structure": "a calculated one from the Alexandria database"}, "ground_state": {"method": "r²SCAN", "program": "our DFT code", "energy_above_hull_meV_per_atom": 26, "magnetic_order": "antiferromagnetic"}, "notes_on_the_results": {"notes": ["Part of Ta 5d lies far down, among the s bands, which pull its lower mark down to −11.1 eV, and can pull its centre too, which comes out at −4.77 eV, so neither is given as a value.", "The remaining notes are on the crystal's structure and ground state.", "Without a U, the gap in r²SCAN of a compound with moments on an open d shell can be several times too narrow."]}, "run_times": {"this_property": ["Our DFT code, r²SCAN single point with density of states (12 atoms, 180 k-points, 1,089-point k-mesh for the density of states, spin-polarised): 2.1 min on 16 vCPUs (Intel Xeon)."]}}